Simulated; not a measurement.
{"material": "amorphous TiO₂", "defect": "C in place of O", "method": "These results are calculated by density functional theory, in the hybrid HSE06 unless a key names another functional. The film is modelled by 6 periodic cells, with no surface, which were chosen from 8 for a low energy and a wide gap. First the learned potential PET-MAD-S 1.6 quenched them from the melt at about 50 K/ps, with springs to keep hot anions from pairing. r²SCAN then aged each by keeping whichever of over 100 local disturbances lowered it, and r²SCAN+rVV10 relaxed it to zero stress. Plain r²SCAN then relaxed its atoms once more. Each site is a random O atom of a cell. The film only relaxes about the defect, and isn't melted or annealed with it, so an impurity that was there during growth may be bonded otherwise. Our plane-wave PAW DFT code relaxed each charge at fixed volume and spin, first in r²SCAN (500 eV) from distorted starts and from the neighbouring charges' structures, and then in HSE06 (450 eV) from the best of those, at Γ. Spin–orbit coupling and zero-point motion are left out. Charged cells have Kumagai and Oba's correction, and vertical levels that of Gake et al., both in our own code, with the film's dielectric constants from perturbation theory in r²SCAN, at Γ in one to three of its cells.", "known_error": "In our tests, mostly on vacancies, H and main-group guests in oxides and nitrides, a site's thermodynamic level in HSE06 moved by 0.05 eV in VASP at the same structures (root mean square), by 0.2 in a cell four times as large, and by 0.2 with 60% more starts, which moved a mean of six sites by 0.1. Most hardly moved, and a few by 1 eV or more. Those starts moved HSE06's vertical levels by 0.4 eV, and formation energies in both HSE06 and r²SCAN by 0.2, apart from two sites in Si₃N₄. Where we compared them, HSE06's gaps of such cells lay from about 1.5 eV under measured ones (SiO₂ and AlN) to about 1 over (Nb₂O₅), so whether a level near an edge is in a real film's gap isn't settled.", "check_against_measurements": "In HSE06, eleven vertical levels in amorphous oxides were 0.9 eV from measured absorption, photoemission and detrapping energies (root mean square), which misses our bar of 0.6, though an absorption also has the attraction that these leave out. The error in a change was 1.2 eV, against 2.1 for predicting none. HSE06's thermodynamic levels in two silicate glasses failed against redox potentials in melts: under 80% of pairs were in order, and changes were worse than predicting none. A melt compensates each charge and these cells don't, and the errors follow the defect's charge, by about 1 eV for each unit.", "definitions": "A level is the Fermi level at which two relaxed charges are equal in energy, whatever barrier lies between them. A vertical level keeps the atoms of its first charge, and has no attraction between electron and hole. Each method's edges are its own highest filled and lowest empty levels of the same cell with nothing added. They can be tail states, and they and the film's own traps can lie on the miscoordinated atoms that a fast quench leaves. U is the level at which a charge gains an electron less that at which it loses one. It is given only at sites where every carrier is on or beside the defect, so its mean needn't be the difference of the mean levels. A carrier counts as spread if under about half of it lies in a sphere of 15 atoms' volume. So small a cell can't hold a shallow, hydrogen-like state. A state with no unpaired electron is spin-restricted. Each method has its own state of each charge, which is the lowest that it found, except that one with a spread carrier has to be 0.7 eV lower to count, and one with a carrier trapped elsewhere 0.5 eV. Charges that weren't tried can be lower, as the film itself can trap further carriers. A bond is any contact within 0.45 Å of the covalent radii's sum that no third atom bridges at over 80°. Formation energies have the Fermi level at the method's own valence edge, and exchange atoms with graphite and O₂ molecules. They leave out what the glass itself gained, where undoing the defect shows a gain. An atom's spin or share is that in its Voronoi cell.", "charges_tried": ["+2", "+1", "0", "−1", "−2"], "site": "3 of 6", "place_angstrom": [10.38, 9.05, 2.5], "bonds_of_the_O_that_was_there_in_r2scan": "Ti at 1.84, Ti at 1.98, Ti at 2.22 Å", "the_host_cells_atoms_by_number_of_bonds_in_r2scan": {"O": {"2": 15, "3": 51, "4": 6}, "Ti": {"5": 11, "6": 23, "7": 2}}, "structure_before_relaxing_made_from_the_r2scan_host": {"lattice_angstrom": [[10.487, 0.106, 0.014], [0.114, 10.981, 0.241], [0.017, 0.239, 10.713]], "positions_angstrom": {"O1": [6.76, 10.45, 10.22], "O2": [5.53, 4.83, 2.28], "O3": [4.77, 5.55, 10.15], "O4": [4.25, 8.07, 8.54], "O5": [6.57, 1.28, 1.33], "O6": [2.35, 3.66, 6.35], "O7": [2.44, 10.53, 4.53], "O8": [7.01, 5.62, 9.1], "O9": [0.89, 9.74, 0.11], "O10": [2.96, 9.18, 2.09], "O11": [5.14, 6.14, 7.32], "O12": [2.54, 11.28, 7.85], "O13": [1.26, 11.02, 2.43], "O14": [10.51, 5.24, 1.99], "O15": [5.25, 8.4, 5.93], "O16": [8.03, 5.24, 6.68], "O17": [10.33, 3.77, 10.89], "O18": [1.51, 1.32, -0.18], "O19": [10.34, 4.93, 7.31], "O20": [3.52, 6.74, 1.22], "O21": [10.3, 7.32, 6.8], "O22": [0.78, 2.41, 7.95], "O23": [7.03, 9.34, 4.1], "O24": [3.74, 6.77, 4.85], "O25": [6.07, 3.58, 7.82], "O26": [4.7, 3.18, 0.64], "O27": [0.74, 2.7, 3.22], "O28": [9.84, 6.08, 9.46], "O29": [2.83, 9.12, 6.83], "O30": [0.33, 7.08, 0.6], "O31": [8.21, 10.33, 1.95], "O32": [8.21, 3.77, 2.57], "O33": [4.35, 1.87, 6.59], "O34": [9.52, 1.55, 1.7], "O35": [2.28, 6.34, 6.64], "O36": [9.49, 0.78, 10.05], "O37": [1.32, 7.17, 3.48], "O38": [3.7, 0.89, 0.93], "O39": [1.83, 5.41, 9.43], "O40": [3.73, 10.24, 10.18], "O41": [3.15, 4.97, 3.31], "O42": [10.23, 10.97, 6.58], "O43": [1.46, 1.49, 5.5], "O44": [0.58, 9.13, 5.17], "O45": [6.75, 1.93, 5.93], "O46": [3.51, 2.12, 3.72], "O47": [2.32, 4.02, 0.86], "O48": [6.95, 8.31, 8.52], "O49": [8.75, 9.08, 10.48], "O50": [0.47, 4.95, 4.96], "O51": [6.54, 6.06, 4.81], "O52": [5.69, 9.83, 1.75], "O53": [7.14, 3.56, 0.11], "O54": [5.52, 7.39, 3.0], "O55": [8.14, 7.61, 2.1], "O56": [1.34, 7.93, 8.83], "O57": [5.59, 1.83, 9.49], "O58": [9.43, 2.62, 5.8], "O59": [5.1, 4.12, 5.14], "O60": [5.49, 11.17, 4.68], "O61": [5.88, 7.73, 0.26], "O62": [5.42, 10.62, 7.65], "O63": [3.34, 3.02, 9.01], "O64": [6.24, 2.22, 3.41], "O65": [7.73, 0.83, 7.91], "O66": [9.6, 9.26, 8.29], "O67": [8.37, 7.79, 5.57], "O68": [8.86, 3.25, 8.81], "O69": [8.22, 0.63, 4.18], "O70": [9.11, 6.4, 3.88], "O71": [7.87, 10.01, 6.6], "Ti72": [10.1, 7.09, 2.41], "Ti73": [6.88, 0.27, 3.06], "Ti74": [0.61, 5.41, 10.81], "Ti75": [2.98, 2.71, 10.76], "Ti76": [8.49, 1.1, 5.98], "Ti77": [5.48, 0.38, 0.22], "Ti78": [4.95, 5.67, 3.89], "Ti79": [7.42, 7.51, 3.91], "Ti80": [9.43, 6.11, 5.74], "Ti81": [3.8, 7.49, 6.71], "Ti82": [4.58, 8.16, 1.65], "Ti83": [1.9, 1.37, 3.67], "Ti84": [1.07, 6.27, 8.04], "Ti85": [3.83, 9.94, 8.34], "Ti86": [7.85, 9.9, 8.75], "Ti87": [0.51, 3.39, 6.18], "Ti88": [2.47, 10.56, 0.81], "Ti89": [1.44, 9.22, 3.44], "Ti90": [6.04, 1.59, 7.64], "Ti91": [1.59, 10.61, 6.23], "Ti92": [5.01, 2.14, 4.78], "Ti93": [0.11, 8.61, 9.93], "Ti94": [6.15, 4.94, 6.49], "Ti95": [5.8, 7.1, 9.22], "Ti96": [2.7, 2.28, 7.46], "Ti97": [3.92, 4.97, 1.14], "Ti98": [9.79, -0.08, 1.13], "Ti99": [6.17, 9.84, 5.77], "Ti100": [9.58, 9.05, 6.4], "Ti101": [9.91, 3.35, 2.09], "Ti102": [5.78, 3.96, 9.72], "Ti103": [6.61, 3.27, 1.87], "Ti104": [2.11, 5.84, 4.5], "Ti105": [8.69, 4.97, 8.52], "Ti106": [7.34, 8.94, 0.95], "Ti107": [10.29, 2.3, 9.58], "C108": [10.38, 9.05, 2.5]}}, "gap_in_hse06_ev": 4.27, "gap_in_r2scan_ev": 3.01, "levels": [{"charges": "+2/+1", "above_valence_edge_in_hse06_ev": 3.63, "below_conduction_edge_in_hse06_ev": 0.64, "above_valence_edge_in_r2scan_ev": 2.69}, {"charges": "+1/0", "above_valence_edge_in_hse06_ev": 2.84, "below_conduction_edge_in_hse06_ev": 1.43, "above_valence_edge_in_r2scan_ev": 2.1}, {"charges": "0/−1", "above_valence_edge_in_hse06_ev": 3.6, "below_conduction_edge_in_hse06_ev": 0.67, "above_valence_edge_in_r2scan_ev": 3.28, "notes_on_hse06": ["Here a carrier lies mainly on the film's atoms beyond the defect's first neighbours at charge −1, in a trap that the film has anyway or that the defect made."]}, {"charges": "−1/−2", "above_valence_edge_in_hse06_ev": 3.5, "below_conduction_edge_in_hse06_ev": 0.77, "above_valence_edge_in_r2scan_ev": 2.11, "notes_on_hse06": ["Here a carrier lies mainly on the film's atoms beyond the defect's first neighbours at charge −1, in a trap that the film has anyway or that the defect made."]}, {"charges": "+2/0", "above_valence_edge_in_hse06_ev": 3.23, "below_conduction_edge_in_hse06_ev": 1.03, "above_valence_edge_in_r2scan_ev": 2.39}, {"charges": "0/−2", "above_valence_edge_in_hse06_ev": 3.55, "below_conduction_edge_in_hse06_ev": 0.72, "above_valence_edge_in_r2scan_ev": 2.7}], "vertical_levels": [{"from_charge": "+1", "to_charge": "+2", "above_valence_edge_in_hse06_ev": 1.58, "below_conduction_edge_in_hse06_ev": 2.69}, {"from_charge": "+1", "to_charge": "0", "above_valence_edge_in_hse06_ev": 3.65, "below_conduction_edge_in_hse06_ev": 0.62}, {"from_charge": "0", "to_charge": "+1", "above_valence_edge_in_hse06_ev": 1.82, "below_conduction_edge_in_hse06_ev": 2.45}, {"from_charge": "−2", "to_charge": "−1", "above_valence_edge_in_hse06_ev": 1.99, "below_conduction_edge_in_hse06_ev": 2.28}], "u_by_charge_in_hse06_ev": {"+1": -0.79}, "states_in_hse06": [{"charge": "+2", "unpaired_electrons": 0, "carriers": "on or beside the defect", "lowest_of_the_charges_tried_at_fermi_levels": "below 3.23 eV", "formation_energy_in_r2scan_ev": 1.94, "correction_included_in_hse06_ev": 0.17, "bonds_of_the_added_C": "O at 1.36, O at 1.40, Ti at 2.12, Ti at 2.14 Å", "new_bonds_between_anions": ["O31–C108 at 1.40 Å", "O44–C108 at 1.37 Å"], "other_minima": [{"uncorrected_energy_over_this_in_hse06_ev": 0.33, "unpaired_electrons": 0}, {"uncorrected_energy_over_this_in_hse06_ev": 0.83, "unpaired_electrons": 2}], "unpaired_electrons_tried_in_either_method": [0, 2], "starts": {"HSE06": 3, "r²SCAN": 19}, "largest_force_ev_per_angstrom": 0.014, "relaxed_positions_of_atoms_that_moved_over_0.15_angstrom": {"O5": [6.88, 1.18, 1.42], "O7": [2.08, 10.38, 4.64], "O9": [0.8, 9.74, 0.25], "O12": [2.6, 11.3, 8.0], "O14": [10.92, 5.31, 2.19], "O15": [5.08, 8.37, 5.74], "O17": [10.37, 3.89, 11.0], "O19": [10.34, 5.08, 7.24], "O21": [10.47, 7.49, 6.51], "O24": [3.31, 6.51, 4.78], "O27": [0.79, 2.71, 3.41], "O30": [0.03, 7.13, 0.62], "O31": [8.78, 10.09, 2.33], "O32": [8.34, 3.88, 2.67], "O34": [9.6, 1.72, 1.8], "O35": [2.4, 6.29, 7.09], "O36": [9.56, 0.96, 10.09], "O37": [1.13, 7.42, 3.29], "O38": [3.85, 0.78, 0.76], "O39": [1.82, 5.65, 9.59], "O40": [3.58, 9.97, 10.16], "O41": [3.19, 4.88, 2.99], "O42": [10.35, 10.71, 6.46], "O43": [1.62, 1.47, 5.66], "O44": [-0.42, 9.38, 4.21], "O46": [3.49, 1.97, 3.74], "O47": [2.42, 3.94, 0.75], "O49": [8.61, 9.18, 10.43], "O52": [5.87, 9.84, 1.77], "O53": [7.22, 3.63, 0.23], "O54": [5.31, 7.38, 3.03], "O55": [7.9, 7.59, 2.07], "O56": [1.16, 8.1, 8.86], "O57": [5.78, 1.89, 9.53], "O58": [9.56, 2.53, 5.92], "O66": [9.42, 9.2, 8.24], "O67": [8.23, 7.71, 5.64], "Ti72": [9.79, 7.18, 2.37], "Ti77": [5.69, 0.49, 0.29], "Ti78": [4.75, 5.68, 3.9], "Ti79": [7.24, 7.5, 3.93], "Ti82": [4.42, 8.1, 1.61], "Ti84": [0.99, 6.42, 8.14], "Ti86": [7.71, 9.87, 8.68], "Ti89": [1.32, 9.36, 3.23], "Ti91": [1.66, 10.67, 6.45], "Ti93": [-0.06, 8.71, 9.97], "Ti95": [5.72, 6.99, 9.1], "Ti98": [9.97, 0.16, 1.14], "Ti99": [6.03, 9.79, 5.81], "Ti100": [9.41, 9.04, 6.35], "Ti101": [10.03, 3.45, 2.23], "Ti103": [6.74, 3.36, 1.97], "Ti104": [1.77, 5.75, 3.78], "Ti106": [7.1, 8.81, 0.81], "Ti107": [10.34, 2.46, 9.64], "C108": [9.72, 9.25, 2.93]}}, {"charge": "+1", "unpaired_electrons": 1, "carriers": "on or beside the defect", "formation_energy_in_r2scan_ev": 4.63, "correction_included_in_hse06_ev": 0.08, "bonds_of_the_added_C": "O at 1.29, Ti at 2.04, Ti at 2.25 Å", "new_bonds_between_anions": ["O31–C108 at 1.29 Å"], "atoms_with_most_spin": [{"atom": "C108", "spin": 0.4}, {"atom": "Ti89", "spin": 0.24, "from_the_added_atom_angstrom": 2.0, "bonds": "O at 1.90, O at 1.94, O at 1.99, O at 2.02, C at 2.04, O at 2.29 Å"}, {"atom": "O31", "spin": 0.13, "from_the_added_atom_angstrom": 1.3, "bonds": "C at 1.29, Ti at 1.99, Ti at 2.44 Å"}], "other_minima": [{"uncorrected_energy_over_this_in_hse06_ev": 0.11, "unpaired_electrons": 1}], "unpaired_electrons_tried_in_either_method": [1, 3], "starts": {"HSE06": 2, "r²SCAN": 19}, "largest_force_ev_per_angstrom": 0.038, "relaxed_positions_of_atoms_that_moved_over_0.15_angstrom": {"O5": [6.94, 1.3, 1.44], "O13": [1.53, 11.14, 2.51], "O14": [10.95, 5.34, 2.19], "O15": [5.1, 8.4, 5.78], "O17": [10.35, 3.86, 11.09], "O18": [1.51, 1.28, 0.04], "O19": [10.36, 4.91, 7.12], "O22": [0.82, 2.3, 8.18], "O24": [3.38, 6.56, 4.74], "O27": [0.78, 2.92, 3.74], "O28": [9.88, 5.91, 9.41], "O30": [0.0, 7.06, 0.58], "O31": [8.91, 10.07, 2.06], "O32": [8.37, 3.89, 2.7], "O34": [9.78, 1.73, 2.06], "O35": [2.42, 6.24, 7.05], "O36": [9.53, 0.96, 10.23], "O37": [1.23, 7.45, 3.17], "O38": [3.93, 0.76, 0.73], "O39": [1.83, 5.48, 9.58], "O40": [3.63, 9.98, 10.11], "O41": [3.25, 4.89, 2.98], "O47": [2.45, 3.89, 0.8], "O49": [8.63, 9.06, 10.38], "O50": [0.61, 5.19, 4.87], "O52": [6.02, 9.96, 1.81], "O53": [7.26, 3.7, 0.25], "O56": [1.18, 7.91, 8.94], "O57": [5.86, 1.94, 9.52], "O63": [3.35, 2.79, 9.0], "Ti72": [9.93, 7.18, 2.38], "Ti73": [6.79, 0.31, 3.19], "Ti75": [3.08, 2.58, 10.74], "Ti77": [5.79, 0.55, 0.28], "Ti82": [4.48, 8.06, 1.57], "Ti87": [0.6, 3.42, 5.75], "Ti88": [2.63, 10.45, 0.73], "Ti89": [1.26, 9.37, 3.44], "Ti95": [5.8, 7.02, 9.06], "Ti96": [2.55, 2.18, 7.47], "Ti97": [4.02, 4.83, 1.1], "Ti98": [10.25, 0.28, 1.18], "Ti101": [10.06, 3.5, 2.33], "Ti102": [5.98, 3.99, 9.75], "Ti103": [6.78, 3.35, 1.97], "Ti104": [1.91, 5.83, 3.75], "Ti105": [8.75, 4.93, 8.36], "Ti106": [7.2, 8.85, 0.82], "Ti107": [10.3, 2.44, 9.68], "C108": [9.9, 9.42, 2.57]}}, {"charge": "0", "unpaired_electrons": 0, "carriers": "on or beside the defect", "lowest_of_the_charges_tried_at_fermi_levels": "above 3.23 eV and below 3.55 eV", "formation_energy_in_r2scan_ev": 6.73, "bonds_of_the_added_C": "O at 1.37, Ti at 1.94, Ti at 2.15, Ti at 2.20 Å", "new_bonds_between_anions": ["O31–C108 at 1.37 Å"], "other_minima": [{"uncorrected_energy_over_this_in_hse06_ev": 0.05, "unpaired_electrons": 0}], "unpaired_electrons_tried_in_either_method": [0, 2], "starts": {"HSE06": 2, "r²SCAN": 24}, "largest_force_ev_per_angstrom": 0.019, "relaxed_positions_of_atoms_that_moved_over_0.15_angstrom": {"O5": [6.82, 1.22, 1.41], "O7": [2.27, 10.5, 4.53], "O14": [10.93, 5.34, 2.2], "O15": [5.11, 8.37, 5.76], "O17": [10.35, 3.86, 11.02], "O24": [3.32, 6.53, 4.76], "O27": [0.83, 2.77, 3.34], "O30": [0.07, 7.1, 0.6], "O31": [8.64, 10.1, 2.15], "O32": [8.32, 3.92, 2.65], "O34": [9.54, 1.69, 1.88], "O35": [2.39, 6.26, 7.08], "O36": [9.52, 0.97, 10.1], "O37": [1.13, 7.44, 3.25], "O38": [3.82, 0.8, 0.76], "O39": [1.82, 5.57, 9.6], "O40": [3.59, 10.09, 10.06], "O41": [3.2, 4.89, 2.99], "O47": [2.41, 3.92, 0.77], "O52": [5.84, 9.85, 1.75], "O53": [7.21, 3.64, 0.21], "O54": [5.33, 7.38, 3.03], "O55": [7.95, 7.61, 2.08], "O56": [1.2, 8.02, 8.9], "O57": [5.76, 1.89, 9.51], "O63": [3.35, 2.88, 8.94], "Ti72": [9.88, 7.25, 2.37], "Ti77": [5.67, 0.49, 0.27], "Ti78": [4.76, 5.71, 3.89], "Ti81": [3.67, 7.41, 6.61], "Ti89": [1.02, 9.37, 3.41], "Ti93": [-0.01, 8.71, 9.96], "Ti95": [5.73, 7.03, 9.08], "Ti98": [10.04, 0.15, 1.15], "Ti101": [10.01, 3.4, 2.21], "Ti103": [6.75, 3.37, 1.97], "Ti104": [1.75, 5.74, 3.72], "Ti106": [7.15, 8.84, 0.83], "C108": [9.74, 9.43, 2.64]}}, {"charge": "−1", "unpaired_electrons": 1, "carriers": "some trapped elsewhere in the film", "formation_energy_in_r2scan_ev": 10.01, "correction_included_in_hse06_ev": 0.06, "bonds_of_the_added_C": "O at 1.37, Ti at 1.90, Ti at 2.12, Ti at 2.40 Å", "new_bonds_between_anions": ["O31–C108 at 1.37 Å"], "atoms_with_most_spin": [{"atom": "Ti87", "spin": 0.6, "from_the_added_atom_angstrom": 6.3, "bonds": "O at 1.84, O at 1.97, O at 2.01, O at 2.04, O at 2.13, O at 2.17 Å"}, {"atom": "Ti96", "spin": 0.16, "from_the_added_atom_angstrom": 7.1, "bonds": "O at 1.85, O at 1.92, O at 1.94, O at 1.94, O at 1.95, O at 2.21 Å"}], "other_minima": [{"uncorrected_energy_over_this_in_hse06_ev": 0.64, "unpaired_electrons": 1, "carriers": "on or beside the defect"}], "unpaired_electrons_tried_in_either_method": [1], "starts": {"HSE06": 2, "r²SCAN": 15}, "largest_force_ev_per_angstrom": 0.049, "relaxed_positions_of_atoms_that_moved_over_0.15_angstrom": {"O5": [6.79, 1.22, 1.35], "O6": [2.45, 3.76, 6.15], "O7": [2.24, 10.53, 4.55], "O10": [3.15, 9.24, 1.92], "O13": [1.4, 11.08, 2.37], "O20": [3.6, 6.64, 1.33], "O24": [3.72, 6.6, 5.0], "O31": [8.59, 10.09, 2.13], "O35": [2.3, 6.29, 6.85], "O37": [1.11, 7.52, 3.21], "O38": [3.82, 0.86, 0.79], "O39": [1.81, 5.5, 9.55], "O41": [3.22, 4.84, 3.48], "O44": [0.5, 9.06, 5.32], "O52": [5.88, 9.85, 1.77], "O63": [3.29, 2.89, 8.91], "Ti77": [5.65, 0.45, 0.23], "Ti89": [0.94, 9.36, 3.45], "Ti96": [2.61, 2.22, 7.32], "Ti97": [4.01, 4.89, 1.04], "Ti98": [10.07, 0.12, 1.13], "Ti104": [2.35, 5.22, 5.03], "C108": [9.7, 9.5, 2.68]}}, {"charge": "−2", "unpaired_electrons": 0, "lowest_of_the_charges_tried_at_fermi_levels": "above 3.55 eV", "formation_energy_in_r2scan_ev": 12.12, "correction_included_in_hse06_ev": 0.16, "bonds_of_the_added_C": "Ti at 1.82, Ti at 1.95, Ti at 2.16 Å", "other_minima": [{"uncorrected_energy_over_this_in_hse06_ev": 0.58, "unpaired_electrons": 0, "carriers": "some trapped elsewhere in the film"}, {"uncorrected_energy_over_this_in_hse06_ev": 0.97, "unpaired_electrons": 2, "carriers": "some trapped elsewhere in the film"}], "unpaired_electrons_tried_in_either_method": [0, 2], "starts": {"HSE06": 3, "r²SCAN": 13}, "largest_force_ev_per_angstrom": 0.046, "relaxed_positions_of_atoms_that_moved_over_0.15_angstrom": {"O7": [2.29, 10.55, 4.56], "O13": [1.5, 11.33, 2.3], "O18": [1.58, 1.37, -0.37], "O21": [10.1, 7.26, 7.01], "O27": [0.72, 2.75, 3.37], "O28": [9.78, 5.95, 9.55], "O34": [9.54, 1.5, 1.95], "O36": [9.55, 0.86, 10.17], "O37": [1.32, 7.03, 3.6], "O44": [0.68, 8.95, 5.47], "Ti89": [1.46, 8.95, 3.61], "Ti98": [9.84, -0.08, 1.28], "Ti104": [2.12, 5.72, 4.65], "C108": [10.41, 9.11, 2.65]}}]}